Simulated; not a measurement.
{"formula": "Sr2AuZn", "space_group": "Amm2", "property": "Bader charges", "method": {"name": "r²SCAN, with Bader's analysis of the density", "program": "our DFT code", "known_error": "In our tests on over 100 crystals, our DFT code's and VASP's mean charges of an element differed by 0.01 e in the median, and by about 0.3 e at most, in perchlorates, where our DFT code's match a calculation with all the electrons."}, "notes": ["A Bader charge is not an oxidation state: in a salt it's usually smaller, and in an alloy it also counts how the atoms share the space.", "Our own script averages the atoms' charges, and gives any maximum of the density on a bond between two like atoms of a non-metal or metalloid to those atoms.", "Electrons between the atoms, as in an electride, count as an atom's unless the density has a maximum there.", "The values leave out spin–orbit coupling."], "values": {"mean_charges_e": {"Sr": 1.27, "Au": -1.67, "Zn": -0.88}, "mean_basin_volumes_Å3": {"Sr": 23.2, "Au": 41.3, "Zn": 33.5}}, "structure": {"cell": {"a": 4.557, "b": 4.557, "c": 11.674}, "sites": [["Sr", "2a", 0, 0, 0], ["Sr", "2b", 0.5, 0, 0.2847], ["Au", "2a", 0, 0, 0.7041], ["Zn", "2b", 0.5, 0, 0.5833]], "relaxed_in": "r²SCAN", "starting_structure": "a calculated one from the Alexandria database"}, "ground_state": {"method": "r²SCAN", "program": "our DFT code", "energy_above_hull_meV_per_atom": 4, "magnetic_order": "none"}, "run_times": {"this_property": ["Our DFT code, r²SCAN single point with Bader charges (4 atoms, 1,760 k-points): 49 s on 4 vCPUs (AMD EPYC)."]}}